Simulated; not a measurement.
{"formula": "La5Ta2O12", "space_group": "C2/m", "property": "relaxed structure and formation energy", "method": {"name": "r²SCAN", "program": "dft", "known_error": "On oxides and halides in our tests, it missed measured formation enthalpies by 0.07 eV per atom and volumes by 1% on average. Its competing phases and elements may have used any of our builds. Put on one zero, their energies agreed within 0.13 meV per atom in nine of ten, but about one magnetic run in fifty ended in another state."}, "notes": ["A learned potential took the relaxation's first steps, and DFT finished it. No distortion of lower symmetry was looked for, except any that an order of spins or orbitals brings, so the crystal may be unstable against one.", "The values with spin–orbit coupling rest on a further run, with no atom moved and the spins started along c. All the others leave it out.", "The hull is built from a list of measured and predicted phases of these elements, in the same method. Most of those were relaxed by a learned potential and then loosely by DFT, which in a few left the potential's cell as it was.", "In our tests the cohesive energies of 22 transition metals missed by 0.4 eV per atom on average, and a compound carries its elements' errors in proportion.", "A label such as La1 counts that element's sites, in the structure's order.", "The formation energy is relative to double hcp La, bcc Ta and O₂ molecules.", "Our list of phases has no other structure of this formula, so none was compared.", "Its gap is called direct or indirect in the zone of the magnetic cell, which is twice as large as the crystal's primitive cell and folds its bands.", "r²SCAN can choose the wrong magnetic order, or give one to a crystal that really has none."], "caution": "Some of these results are doubtful; see the notes after them.", "values": {"formation_energy_eV_per_atom": -3.563, "energy_above_hull_meV_per_atom": 38, "cohesive_energy_eV_per_atom": 7.23, "band_gap_eV": 0.89, "gap_is_direct": false, "least_direct_gap_eV": 0.91, "density_g_per_cm3": 6.98, "volume_Å3_per_atom": 15.64, "magnetic_order": "antiferromagnetic", "kind_of_order_is_decided_in_this_method": true, "net_moment_μB_per_formula_unit": 0.0, "formation_energy_with_spin_orbit_eV_per_atom": -3.562, "band_gap_with_spin_orbit_eV": 0.88, "dimensions_of_bonding": 3, "is_polar": false, "nearest_neighbours_Å": {"Ta–O": 1.96, "La–O": 2.42}, "neighbours": {"La1": "6 O (4 at 2.46 and 2 at 2.48 Å) [LaO₆ octahedron, angles 77 to 103°]", "La2 and La3": "7 O at 2.42 to 2.58 Å", "Ta": "6 O (2 at 1.96, 2 at 2.03 and 2 at 2.11 Å) [TaO₆ octahedron, angles 80 to 95°]", "O1": "2 Ta at 2.03 Å (90° apart) and 1 La at 2.48 Å", "O2": "2 Ta at 2.11 Å (100° apart) and 2 La at 2.48 and 2.51 Å", "O3": "4 La at 2.42 to 2.46 Å", "O4": "1 Ta at 1.96 Å and 3 La (1 at 2.45, 1 at 2.57 and 1 at 2.58 Å)"}, "shortest_distances_of_other_pairs_Å": {"Ta–Ta": 2.87, "La–Ta": 3.55, "La–La": 3.71}, "lowest_mixture_of_other_formulas": [{"formula": "La3TaO7", "space_group": "Cmcm", "share_of_atoms": 0.926, "formation_energy_eV_per_atom": -3.646, "structure_is_from": "the Materials Project"}, {"formula": "LaTaO4", "space_group": "P2_1/c", "share_of_atoms": 0.063, "formation_energy_eV_per_atom": -3.521, "structure_is_from": "the Materials Project"}, {"formula": "Ta", "space_group": "P-42_1m", "share_of_atoms": 0.011, "formation_energy_eV_per_atom": -0.01, "lies_below_the_elements_reference": true, "structure_is_from": "the Materials Project"}], "energy_above_that_mixture_meV_per_atom": 38}, "structure": {"cell": {"a": 12.987, "b": 6.112, "c": 7.847, "beta": 107.43}, "sites": [["La", "2a", 0, 0, 0], ["La", "4i", 0.3073, 0, 0.1406], ["La", "4i", 0.3076, 0, 0.6685], ["Ta", "4h", 0, 0.2348, 0.5], ["O", "4i", 0.0014, 0, 0.6844], ["O", "4i", 0.4989, 0, 0.6717], ["O", "8j", 0.156, 0.2494, 0.0788], ["O", "8j", 0.1577, 0.2606, 0.5777]], "relaxed_in": "r²SCAN", "before_relaxation": {"source": "a calculated one from the Alexandria database", "space_group": "C2/m", "cell": {"a": 13.044, "b": 6.127, "c": 7.87, "beta": 107.4}, "sites": [["La", "2a", 0, 0, 0], ["La", "4i", 0.3067, 0, 0.14], ["La", "4i", 0.3075, 0, 0.6691], ["Ta", "4h", 0, 0.2387, 0.5], ["O", "4i", 0.0012, 0, 0.6831], ["O", "4i", 0.4988, 0, 0.6772], ["O", "8j", 0.156, 0.249, 0.0786], ["O", "8j", 0.1583, 0.2622, 0.5783]]}}, "notes_on_the_results": {"notes": ["Through its 6 O, La1 shares edges with 2 La, and corners with 8 La (La–O–La 122 to 123°) and 4 Ta. Through its 7 O, La2 shares edges with 7 La and 2 Ta, and corners with 3 La. Through its 7 O, La3 shares edges with 6 La and 2 Ta, and corners with 3 La and 2 Ta. Through its 6 O, Ta shares edges with 4 La and 2 Ta, and corners with 4 La.", "The relaxed crystal is itself among the listed phases, one from Alexandria.", "Where a spin is spread over several atoms, as here, the gap in r²SCAN was typically about half of HSE06's in our tests."]}, "run_times": {"relaxation_and_ground_state": ["The learned potential PET-MAD, first guess at the structure, which DFT may not use (19 atoms): 7 s on 4 vCPUs (AMD EPYC).", "r²SCAN single point, 4 runs (19 atoms): from 9 s (72 k-points, light settings) to 48 s (144 k-points, spin-polarised) on 4 vCPUs, summing to 2.0 min.", "r²SCAN single point, 17 runs: from 8 s (19 atoms, 100 k-points, spin-polarised, light settings) to 27 s (38 atoms, 72 k-points, spin-polarised) on 16 vCPUs, summing to 4.4 min.", "r²SCAN relaxation, 2 runs (19 atoms, 72 k-points): 38 s (spin-polarised, 6 steps) and 1.8 min (7 steps) on 4 vCPUs (AMD EPYC).", "r²SCAN relaxation, 2 runs: 3 s (19 atoms, 144 k-points, 2 steps) and 5 s (38 atoms, 36 k-points, spin-polarised, 6 steps) on one H100 GPU.", "r²SCAN single point with band energies, 3 runs (38 atoms, spin-polarised): from 32 s (24 k-points, bands at 13 k-points) to 2.3 min (72 k-points, bands at 156 k-points) on 16 vCPUs (AMD EPYC), summing to 4.5 min.", "r²SCAN+SOC single point with band energies (38 atoms, 24 k-points, bands at 13 k-points): 28 s on one H100 GPU.", "Together these used 2.7 vCPU-hours and 36 s of an H100."]}}